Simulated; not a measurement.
{"property": "adsorption energy", "adsorbate": "N", "adsorbate_name": "nitrogen atom", "adsorbate_formula": "N", "surface": "α-quartz SiO₂(0001) with 9.7 geminal silanols per nm²", "series": ["Adsorption of single atoms on α-quartz SiO₂(0001) with 9.7 geminal silanols per nm², changing the element", "Adsorption of NHx on α-quartz SiO₂(0001) with 9.7 geminal silanols per nm², changing the number of H", "Adsorption of N on hydroxylated SiO₂, changing its form and face", "Adsorption of N on α-quartz SiO₂(0001), changing how the surface is ended"], "definition": "The energy of the slab with one adsorbate, less those of the relaxed clean slab and the free adsorbate, so that a negative one means binding. It has no zero-point, thermal or spin–orbit term.", "method": "Plane-wave PAW DFT, with a dipole correction and Gaussian smearing of 0.01 eV, extrapolated to none. r²SCAN+rVV10 relaxed the slabs at a cutoff of 570 eV with the Γ point. rev-vdW-DF2, RPBE-D3, HSE06-D3 and ωB97M-V are self-consistent single points on those structures, at 510 eV (570 for ωB97M-V). D3 is the dftd3 library's, with zero damping for RPBE and Becke–Johnson damping for HSE06. The free adsorbate is in a box, at Γ. The DFT code's cutoffs are the middle of a smooth edge, and its single points have its search for lower electronic states. Its runs with the adsorbate are spin-polarised, with the total moment held.", "slab": "The slab was cut from the bulk crystal, with five planes of Si. Its lowest layers are held at the bulk's places, and their cut bonds are capped with OH. Its top was annealed with the learned potential PET-MAD-S 1.6, and r²SCAN+rVV10 then chose among several forms. Its cell has 35 Si, 84 O and 28 H, and one adsorbate on one side, which is 0.70 per nm².", "search": "The learned potential PET-MAD with D3 proposed poses from 64 starts and 8 further moves, and a second search proposed other sites for a product. DFT took a few steps in 17 trials, starting with 1 or 3 unpaired electrons, and went on to relax 4. The search didn't look for reactions with the surface or for sites beneath it, which may lie lower. Starts were put in contact, so a barrier may lie between the gas and a structure here.", "known_errors": "Against 14 measured energies of small molecules on hydroxylated silica, r²SCAN+rVV10 failed our check. It missed them by 0.51 eV on average (95% of their mean), mostly binding too strongly, and changes between like cases by 0.30 eV (326%). The other methods' errors in the energies were 83% in rev-vdW-DF2, 78% in RPBE-D3, 101% in HSE06-D3 and 93% in ωB97M-V. All but one of those cases set a powder against the best site of a small patch of glass, which has deep hollows and strained Si. They leave out additions across a Si–O bond, by a rule made after the first results. On quartz, the one crystal, r²SCAN+rVV10's error was 5%. None of those adsorbates was a radical or a reactive fragment. In 76 adsorptions of molecules on silicon and, less often, its oxide and nitride, mostly weak ones, the mean differences from our values corrected to CCSD(T) were 8% (0.05 eV) for r²SCAN+rVV10, 10% for rev-vdW-DF2, 12% for ωB97M-V, 15% for RPBE-D3 and 17% for HSE06-D3. In 70 random cases, two searches that were at least as thorough as this one differed by over 0.05 eV in five (by up to 1.2 eV, or about 50%), and in a sixth only one of them found a minimum with the molecule whole. So a lower structure is missed in a few per cent or more. In 25 cases, 1.3 to 2 times the area moved the energy by 0.02 eV on average (1%), and 0.19 at most. In 27 cases on nine crystalline faces, a slab half as thick again moved it by 0.01 eV on average (1%) and 0.08 at most, but on rutile TiO₂(110) the thickness moved it by up to 0.3 eV (12%).", "adsorption_energy_eV": {"r²SCAN+rVV10": -0.12, "rev-vdW-DF2": -0.1, "RPBE-D3": -0.08, "HSE06-D3": -0.07, "ωB97M-V": -0.1}, "agreement": "The 5 functionals agree on the sign. They span 0.05 eV, or 42% of r²SCAN+rVV10's value.", "the_same_from_half_of_N2_eV": {"r²SCAN+rVV10": 4.67, "rev-vdW-DF2": 5.06, "RPBE-D3": 4.98, "HSE06-D3": 4.83, "ωB97M-V": 4.91}, "lower_product_from_another_start": {"about": "So in r²SCAN+rVV10 the whole adsorbate is at best metastable. The barrier to this wasn't calculated and may be high, and other products may lie lower.", "binding": "It has become HNO (with OH from the slab, bonded to the surface's Si). Within the slab 1 Si–O bond opened.", "energy_from_the_same_zero_eV": {"r²SCAN+rVV10": -0.91, "rev-vdW-DF2": -1.33, "RPBE-D3": -1.16, "HSE06-D3": -1.01, "ωB97M-V": -0.8}}, "in_r²SCAN+rVV10": {"geometry": {"about": "A bond here is a distance within 0.4 Å of the sum of two covalent radii, or 0.3 Å with H.", "binding": "No atom of it is within bonding distance of the surface, and it has no ordinary hydrogen bond.", "pair_that_comes_nearest_to_a_bond_ang": {"adsorbate N to surface Si": 3.46}, "height_of_its_lowest_N_over_the_outermost_O_ang": 1.7, "largest_move_in_the_slab_but_for_H_ang": {"O": 0.01}, "shortest_distance_to_its_periodic_images_ang": 12.88}, "parts_of_the_energy_eV": {"straining_the_slab": 0.0, "joining_the_two_in_those_shapes": -0.12}, "rVV10's_term_within_the_whole_eV": -0.07, "bader_charges_e": {"net_on_the_adsorbate's_atoms": 0.0}, "shift_of_the_vacuum_level_on_adsorption_eV": -0.01, "moments_muB": {"free_adsorbate": 3.0, "clean_slab": 0.0, "slab_with_the_adsorbate": 3.0, "of_which_on_the_adsorbate_by_hirshfeld": 2.9}, "vibrations": {"about": "Harmonic and unscaled. The slab is fixed. Modes against the surface are rough, and those under 100 cm⁻¹ aren't listed.", "change_of_zero_point_energy_on_adsorption_eV": 0.01}, "other_relaxed_structures": [{"binding": "It is bonded to 1 O and 1 Si of the surface. Within the slab 1 Si–O bond opened.", "closest_bonds": ["adsorbate N to surface Si (which had bonds to 4 O), 1.76 Å", "adsorbate N to surface O (which had bonds to 2 Si), 1.34 Å"], "moment_muB": 1.0, "energy_from_the_same_zero_eV": 0.17}], "structure": {"about": "In Å, from the slab's nearest atom, with z along the outward normal.", "cell_ang": [[12.878, 0.0, 0.0], [-6.439, 11.153, 0.0], [0.0, 0.0, 26.0]], "adsorbate": ["N -2.24 0.38 1.67"], "nearest_atoms_of_the_slab": ["H 0.00 0.00 0.00", "H -2.21 2.81 0.10", "H -1.29 -1.96 0.10", "H -4.60 1.59 0.00", "O -2.77 -0.17 -1.40", "O -4.95 -0.17 0.09", "O -1.26 3.02 0.10", "O -0.33 -1.77 0.10", "O 0.41 0.87 -0.19", "O -4.19 2.46 -0.19", "O -3.28 -2.32 -0.19", "Si -4.02 -1.07 -0.91", "Si -0.33 2.11 -0.91"]}}, "orbital_levels_from_the_vacuum_eV": {"about": "A thin slab's edges differ from a thick crystal's, and may be those of either face. An empty level within 1.2 eV of the vacuum is left out.", "r²SCAN+rVV10": {"clean_slab_over_the_whole_zone": {"highest_filled": -8.37, "lowest_empty": -1.91}, "free_adsorbate": {"highest_filled": -8.85, "lowest_empty": -3.11}, "with_the_adsorbate_on_the_mesh": {"highest_filled": -8.37, "lowest_empty": -3.55, "shares_of_those_on_the_adsorbate": [0.0, 0.91]}}, "HSE06": {"clean_slab_over_the_whole_zone": {"highest_filled": -9.29, "lowest_empty": -1.64}, "free_adsorbate": {"highest_filled": -9.79, "lowest_empty": -2.74}, "with_the_adsorbate_on_the_mesh": {"highest_filled": -9.28, "lowest_empty": -3.04, "shares_of_those_on_the_adsorbate": [0.0, 0.91]}}}, "runs_below": "They are those on the slab with its adsorbate, and any that ran out of memory. The references' had like inputs, and are left out with their warnings. The first steps were stopped after six on purpose, which the DFT code can call a failure.", "run_times": ["search for poses with the learned potential PET-MAD-S 1.6.0 and D3 (148 atoms): 1,216 s on 16 vCPUs (AMD EPYC).", "r²SCAN+rVV10 first steps from several poses in the DFT code, 4 runs (148 atoms): 636 to 751 s each on 8 vCPUs (AMD EPYC).", "r²SCAN+rVV10 relaxation, 3 runs (148 atoms): 77 to 130 s each on 8 vCPUs (AMD EPYC).", "relaxations with a learned potential, and not DFT (148 atoms): 6 s on one shared H100.", "r²SCAN+rVV10 forces at displaced structures, for vibrations, in the DFT code (148 atoms): 211 s on 8 vCPUs (AMD EPYC).", "r²SCAN+rVV10 single point, 3 runs (148 atoms): 148 to 460 s each on 8 vCPUs (AMD EPYC, Intel Xeon).", "rev-vdW-DF2 and RPBE single points, 2 runs (148 atoms): 159 to 306 s each on 8 vCPUs (AMD EPYC, Intel Xeon).", "HSE06 single point (148 atoms): 1,773 s on 8 vCPUs (Intel Xeon).", "run in the DFT code that needed more memory: 537 s on 8 vCPUs (Intel Xeon).", "ωB97M-V single point (148 atoms): 2,584 s on 16 vCPUs (Intel Xeon).", "HSE06 single point (148 atoms): 28 s on one H100.", "ωB97M-V single point (148 atoms): 51 s on one H200."]}